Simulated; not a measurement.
{"formula": "LaMnN3", "space_group": "C2/m", "property": "magnetic ordering temperature, exchange couplings and magnons", "method": {"name": "r²SCAN linear response, with a classical Monte Carlo", "program": "The DFT code and UppASD 6.0.2"}, "notes": ["The spins are turned slightly, with all the electrons free to relax, and the energy is mapped on E = −Σ J e·e over pairs of unit vectors, so a positive J favours parallel spins.", "The magnons are from linear spin-wave theory without anisotropy.", "The Curie–Weiss temperature is much rougher than an ordering temperature, and can have the wrong sign where couplings compete.", "A coupling's neighbours are the number of such pairs that an atom of its first site has, on average.", "With the same couplings, quantum spins S would have mean-field and Curie–Weiss temperatures (S + 1)/S times as large as these classical ones.", "An element's sites are numbered as they come in the structure.", "The remaining notes are on the crystal's structure and ground state.", "r²SCAN can choose the wrong magnetic order, or give one to a crystal that really has none."], "caution": "The crystal's structure or ground state is in some doubt; see the notes after the results.", "values": {"neel_temperature_K": 920, "mean_field_temperature_K": 2610, "curie_weiss_temperature_K": 531, "model_keeps_the_order": true, "magnon_bandwidth_meV": 836, "fastest_magnon_speed_km_per_s": 160, "slowest_magnon_speed_km_per_s": 26, "mean_spins_with_what_they_induce_μB": {"Mn": 2.53}, "chief_couplings": [{"pair": "Mn–Mn", "distance_Å": 2.42, "neighbours": 1, "spins": "opposed", "J_meV": -271.4}, {"pair": "Mn–Mn", "distance_Å": 4.19, "neighbours": 2, "spins": "parallel", "J_meV": 210.3}, {"pair": "Mn–Mn", "distance_Å": 4.84, "neighbours": 2, "spins": "opposed", "J_meV": 20.9}, {"pair": "Mn–Mn", "distance_Å": 4.84, "neighbours": 1, "spins": "opposed", "J_meV": -10.7}, {"pair": "Mn–Mn", "distance_Å": 6.41, "neighbours": 2, "spins": "opposed", "J_meV": -6.4}, {"pair": "Mn–Mn", "distance_Å": 8.38, "neighbours": 2, "spins": "parallel", "J_meV": -4.3}, {"pair": "Mn–Mn", "distance_Å": 8.38, "neighbours": 4, "spins": "parallel", "J_meV": -0.1}]}, "structure": {"cell": {"a": 11.066, "b": 4.191, "c": 7.062, "beta": 120.02}, "sites": [["La", "4i", 0.2257, 0, 0.2573], ["Mn", "4i", 0.0419, 0, 0.6941], ["N", "4i", 0.1511, 0, 0.5449], ["N", "8j", 0.0845, 0.3508, 0.8814]], "relaxed_in": "r²SCAN", "starting_structure": "a calculated one from the Materials Project"}, "ground_state": {"method": "r²SCAN", "program": "dft", "energy_above_hull_meV_per_atom": 84, "magnetic_order": "antiferromagnetic"}, "notes_on_the_results": {"notes": ["In this calculation it is an insulator. The moment on N2 (0.25 μB) counts as induced, and not as a spin. Induced moments are by Hirshfeld's partitioning.", "All of one atom's couplings add up to: Mn +674 meV. In such a sum each counts as positive where it favours this order. The model fades them out between 7 and 14 Å, and each sum is of the faded ones, though the chief couplings are given whole. In the model, parallel spins lie 268 meV per spin above this order, with the structure held.", "In the model this order is stable against every small turn, so no spiral, canting or other order lies lower.", "The response is on a k-mesh of 135 points, with a smearing of 0.05 eV.", "For Cr, Mn, Fe and Ni, r²SCAN's couplings are usually too strong (judging by Alaei et al., arXiv:2504.15764). Classical spins order too low, which partly hides that in the temperature.", "The remaining notes are on the crystal's structure and ground state.", "Without a U, the gap in r²SCAN of a compound with moments on an open d shell can be several times too narrow."]}, "run_times": {"this_property": ["r²SCAN single point (10 atoms, 108 k-points, spin-polarised, light settings): 18 s on 4 vCPUs (AMD EPYC).", "r²SCAN single point with exchange couplings (10 atoms, 135 k-points, spin-polarised): 4.9 min on 4 vCPUs (Intel Xeon).", "UppASD, classical Heisenberg Monte Carlo temperature scan with the model's ground state and spin waves (2 spins and 161 couplings per cell, supercells of some thousands of spins): 3.3 min on 2 vCPUs (AMD EPYC).", "Together these used 28 vCPU-minutes."]}}